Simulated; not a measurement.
{"material": "amorphous C₇₅H₂₅ at 2.711 g/cm³", "family": "covalent amorphous films", "design": {"base": "C", "second": "H", "second_percent": 25, "third": null, "third_percent": 0, "fourth": null, "fourth_percent": 0, "packing": 93}, "nominal_atomic_percent": {"C": 75.0, "H": 25.0}, "method": "Learned potentials (NEPs) cooled 6 melts of about 120 atoms (starting temperature 4000 K) at 8.8 to 140 K/ps, at the design's density. Of several coolings of each, the amorphous one of lowest energy was annealed by the learned potential PET-MAD. The amorphous ones were 5 from NEP89. r²SCAN+rVV10 then relaxed each glass's atoms at 0 K. Springs hindered gas molecules from forming while it was hot, and where there is Si they also hinder any O from bonding to C or H. The density is an input. So fast a quench leaves far more dangling bonds than a real film has, and the composition may really crystallise or unmix. VASP then calculated the cells in r²SCAN+rVV10 at one k-point, without spin. A cell counts as relaxed if no force is over 0.15 eV/Å. A learned potential proposes how the ions follow a strain or a field, and directions in which it slides are pinned. That can leave one cell's modulus a fifth too high. The moduli are Voigt's averages, an upper bound. Neighbours are counted within 0.4 Å of the sum of their covalent radii but not across four-membered rings, and their means are over the atoms other than hydrogen. The mean bond length averages each kind of bond's median, and leaves out bonds to hydrogen. The formation energy is from the elements' crystals and molecules, whose runs had their own cutoff and k-meshes, with no correction. The electrons' responses are plain r²SCAN's. The spectrum is of independent electrons on a finer mesh, with the empty bands raised by HSE06's shift. The index is at 633 nm, from ε∞ in a finite field, with that spectrum's dispersion. A defect's absorption can pull a cell's index below √ε∞.", "check_against_measurements": {"summary": "Against measurements on deposited films, at their measured densities, this method's mean error, and its root-mean-square error in a change, were: Young's modulus 15% high and 31% (9 cases, and 4 with no value); index 31% high and 76% (10 cases, and 7 with no value); dielectric constant κ 4% low and 23% (13 cases, and 1 with no value). Over amorphous materials of all sorts, they were 1% high and 2% for 50 bond lengths, and 1% high and 13% for 53 coordination numbers. The index did no better than predicting no change. No formation energy or thermal conductivity was compared.", "properties": {"Young's modulus": {"bar": "missed, with an error in a change of 31%, against a bar of 22% and 143% for predicting no change", "least_change_taken_as_resolved": "37%"}, "dielectric constant κ": {"bar": "missed, with an error in a change of 23%, against a bar of 15% and 40% for predicting no change", "least_change_taken_as_resolved": "27%"}, "mean bond length": {"bar": "missed, with an error in a change of 2.7% among films, against a bar of 2% and 22% for predicting no change", "least_change_taken_as_resolved": "4%"}, "mean coordination number": {"bar": "missed, with an error in a change of 13% (15% among films), against a bar of 10% and 69% for predicting no change", "least_change_taken_as_resolved": "17%"}}, "failed": {"refractive index": "an error in a change of 76%, against a bar of 3.5% and 18% for predicting no change"}}, "caution": "Some of these results are doubtful; see the notes after them.", "density_g_per_cm3": {"mean": 2.711, "standard_error": 0.0, "cells": 5}, "youngs_modulus_gpa": {"mean": 510.001, "standard_error": 7.492, "cells": 5}, "mean_coordination": {"mean": 3.693, "standard_error": 0.013, "cells": 5}, "mean_bond_length_angstrom": {"mean": 1.513, "standard_error": 0.0, "cells": 5}, "formation_energy_ev_per_atom": {"mean": 0.38, "standard_error": 0.007, "cells": 5}, "pressure_gpa": {"mean": 15.77, "standard_error": 0.785, "cells": 5}, "reuss_lower_bound_on_youngs_modulus_gpa": 494.807, "neighbours": {"C": {"C": {"number": 3.36, "median_distance_angstrom": 1.513}, "H": {"number": 0.333, "median_distance_angstrom": 1.082}}, "H": {"C": {"number": 1.0, "median_distance_angstrom": 1.082}}}, "notes_on_the_results": {"remarks": ["1 of the 6 melts ended with crystallites or stacked layers, and is left out.", "Cell 1 gave no response to a field. Its gap in r²SCAN is under 0.25 eV, which is too narrow for a finite field.", "Cell 3 gave no response to a field. Its gap in r²SCAN is under 0.25 eV, which is too narrow for a finite field.", "Cell 4 gave no response to a field. Its gap in r²SCAN is under 0.25 eV, which is too narrow for a finite field.", "HSE06's highest filled and lowest empty levels at Γ, which may be a defect's, lie 0.32, 0.39, 0.33 eV apart in the cells. It puts the six levels on each side of the gap 0.67 eV further apart, on average, than r²SCAN does."]}, "run_times": ["melt and quenches on learned NEPs in LAMMPS, and an anneal on PET-MAD-S 1.6, 6 runs (120 atoms): 4,500 to 7,175 s each on 4 vCPUs (AMD EPYC, Intel Xeon).", "r²SCAN+rVV10 relaxation in VASP, 5 runs (120 atoms): 324 to 804 s each on 16 vCPUs (AMD EPYC, Intel Xeon).", "a step, with no result, 3 runs: 55 to 69 s each on 16 vCPUs (AMD EPYC).", "r²SCAN+rVV10 elastic constants in VASP, 5 runs (120 atoms): 614 to 943 s each on 16 vCPUs (AMD EPYC).", "HSE06 levels in VASP, 3 runs (120 atoms): 57 to 391 s each on 16 vCPUs (AMD EPYC, Intel Xeon).", "r²SCAN optical spectrum in VASP, 3 runs (120 atoms): 370 to 728 s each on 16 vCPUs (AMD EPYC)."]}